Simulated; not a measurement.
{"formula": "Ti8O15", "space_group": "P-1", "property": "surface energy and band edges", "of": {"face": "(1 -2 0)", "termination": "half a plane of O, with O at 0.31 Å, O at 0.56 Å, half a plane of O at 0.81 Å and 2 O at 1.07 Å beneath it as cut"}, "method": {"name": "r²SCAN+U (U = 1.4 eV on Ti) on a slab", "program": "dft", "known_error": "Magnets with a gap are untested, and on ten faces of other crystals ionisation energies were on average 0.8 eV too low in r²SCAN and 0.4 eV off in HSE06, and up to 1.7 and 1.1 too low. No slab in those tests had a U."}, "notes": ["Those differ slightly, which adds to the error of any difference between the runs, and can by itself fail a check.", "The slab was started in the crystal's magnetic order, and no other was tried at the face.", "The moments are sizes, for each element's outermost atoms, however deep those lie. Each is within a sphere whose radius is about 0.4 of its atom's shortest bond, so a change in that bond at the face changes the value by that alone.", "The cut isn't flat, but goes round some atoms.", "The cut breaks 12.3 Ti–O (1.87 to 2.18 Å) bonds per nm², for the two new faces together.", "With a U, the d or f electrons at a face may have several states, and no other was sought.", "The slab is bare and stoichiometric. A learned potential (PET-OMat) chose its cut and starting positions, from which r²SCAN+U relaxed it, with its middle held. A reconstruction may have been missed.", "The remaining notes are on the crystal's structure and ground state.", "r²SCAN+U can choose the wrong magnetic order, or give one to a crystal that really has none.", "A U can give moments to a compound with one d electron that really has none, as it does the metal SrVO₃, and VO₂, whose ions really pair."], "structure": {"cell": {"a": 5.562, "b": 7.135, "c": 13.422, "alpha": 100.69, "beta": 96.26, "gamma": 108.39}, "sites": [["Ti", "2i", 0.0088, 0.3121, 0.3084], ["Ti", "2i", 0.0313, 0.8199, 0.3134], ["Ti", "2i", 0.2697, 0.2775, 0.9519], ["Ti", "2i", 0.274, 0.7748, 0.9489], ["Ti", "2i", 0.327, 0.3924, 0.5628], ["Ti", "2i", 0.3278, 0.894, 0.5682], ["Ti", "2i", 0.3577, 0.5361, 0.1819], ["Ti", "2i", 0.3593, 0.0328, 0.1759], ["O", "2i", 0.0021, 0.6453, 0.8376], ["O", "2i", 0.0482, 0.2802, 0.4455], ["O", "2i", 0.068, 0.858, 0.0514], ["O", "2i", 0.085, 0.4452, 0.653], ["O", "2i", 0.1064, 0.0654, 0.2573], ["O", "2i", 0.2319, 0.1416, 0.611], ["O", "2i", 0.2663, 0.7671, 0.218], ["O", "2i", 0.2829, 0.326, 0.8216], ["O", "2i", 0.3001, 0.9299, 0.4219], ["O", "2i", 0.3073, 0.5495, 0.0258], ["O", "2i", 0.3506, 0.8553, 0.7173], ["O", "2i", 0.3788, 0.4815, 0.3124], ["O", "2i", 0.409, 0.2627, 0.1074], ["O", "2i", 0.4217, 0.0587, 0.9218], ["O", "2i", 0.4292, 0.6519, 0.524]], "relaxed_in": "r²SCAN+U (U = 1.4 eV on Ti)", "starting_structure": "a measured one from the Crystallography Open Database", "slab": {"atoms": 276, "thickness_A": 20.1, "surface_cell": {"a": 11.16, "b": 13.42, "gamma": 103.1}}}, "values": {"surface_energy_J_per_m2": 0.89, "ionisation_energy_eV": 5.04, "electron_affinity_eV": 4.43, "gap_at_face_eV": 0.61, "tensile_surface_stress_averaged_over_directions_N_per_m": 0.5, "outer_atoms_move_out_from_slab_middle_A": {"O": -0.16}, "moment_within_spheres_of_topmost_atoms_μB": {"Ti": {"least": 0, "greatest": 0.58}}, "their_moment_within_spheres_in_the_crystal_μB": {"Ti": {"least": 0.01, "greatest": 0.51}}}, "ground_state": {"method": "r²SCAN+U", "program": "dft", "energy_above_hull_meV_per_atom": 5, "magnetic_order": "antiferromagnetic", "kind_of_order_is_decided_in_this_method": false}, "notes_on_the_results": {"notes": ["HSE06 wasn't run on this slab, and so gives no band edges, but it gives the crystal a gap of 1.25 eV.", "The remaining notes are on the crystal's structure and ground state.", "Against the structure on which the magnetic orders were first compared, the lowest one's relaxation shifts atoms by up to 0.10 Å."]}, "run_times": {"this_property": ["The learned potential PET-OMat, first guess at the structure, which DFT may not use (46 atoms): 13 s on 4 vCPUs (AMD EPYC).", "The learned potential PET-OMat, screening and relaxations of candidate slabs, 5 runs: from 8 s (at most 96 atoms) to 8.9 min (at most 200 atoms, 7 faces) on 16 vCPUs (Intel Xeon), summing to 26 min.", "r²SCAN+U relaxation in a fixed cell, 6 runs (spin-polarised, cell with vacuum): from 2.7 min (46 atoms, 16 k-points, 8 steps) to 25 min (184 atoms, 4 k-points, 10 steps) on 16 vCPUs (AMD EPYC), summing to 72 min.", "r²SCAN+U relaxation in a fixed cell, 3 runs (276 atoms, 4 k-points, spin-polarised, cell with vacuum): from 14 min (8 steps) to 55 min (31 steps) on 32 vCPUs (AMD EPYC), summing to 84 min.", "r²SCAN+U single point, 6 runs (spin-polarised, cell with vacuum): from 6.8 min (184 atoms, 8 k-points) to 41 min (276 atoms, 8 k-points) on 32 vCPUs, summing to 2.1 h.", "r²SCAN+U single point, 9 runs (spin-polarised): from 29 s (46 atoms, 9 k-points, cell with vacuum) to 5.4 min (92 atoms, 24 k-points, cell with vacuum) on 16 vCPUs (AMD EPYC), summing to 21 min.", "r²SCAN+U single point with band energies, 3 runs (276 atoms, spin-polarised, cell with vacuum): from 46 min to 80 min (both of those: 8 k-points, bands at 11 k-points) on 32 vCPUs (Intel Xeon), summing to 3.1 h.", "r²SCAN+U single point with band energies, 4 runs (spin-polarised): from 29 s (46 atoms, 18 k-points, bands at 1 k-point) to 11 min (92 atoms, 24 k-points, bands at 29 k-points, cell with vacuum) on 16 vCPUs (AMD EPYC), summing to 21 min.", "r²SCAN+U relaxation in a fixed cell, with its SCF unconverged (184 atoms, 4 k-points, spin-polarised, cell with vacuum): 36 min on 32 vCPUs (Intel Xeon).", "r²SCAN+U relaxation in a fixed cell, out of memory (184 atoms, 4 k-points, spin-polarised, cell with vacuum): 25 s on 32 vCPUs (AMD EPYC).", "r²SCAN+U relaxation in a fixed cell (184 atoms, 4 k-points, spin-polarised, cell with vacuum, 16 steps): 5.6 h on 32 vCPUs (Intel Xeon).", "HSE06 single point with band energies (46 atoms, 18 k-points, bands at 5 k-points, spin-polarised): 2.8 min on 32 vCPUs (AMD EPYC).", "HSE06 single point, 2 runs (46 atoms, 9 k-points, spin-polarised, cell with vacuum): 32 to 49 min each on 16 vCPUs (AMD EPYC).", "Together these used 469 vCPU-hours.", "These runs were for 5 cuts of its faces together."]}}